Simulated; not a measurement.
{"formula": "NaC6O2Br4", "space_group": "P2_1/c", "property": "lattice thermal conductivity", "of": {"temperature_K": 600}, "method": {"name": "the phonons' Boltzmann equation with three-phonon, four-phonon and isotope scattering but none by spins, and wave-like tunnelling between branches, on forces from r²SCAN+rVV10", "program": "The DFT code, phono3py 4.13 and FourPhonon 1.3, with our own scripts for the force constants", "known_error": "In our tests near 300 K, some in PBEsol, crystals that were too anharmonic for this method or had imaginary modes came out at 0.3 to 4 times the measured value."}, "notes": ["An element's sites are numbered in the order in which the structure lists them.", "Wavevectors q are in the reciprocal axes of the conventional cell.", "The remaining notes are on the crystal's structure and ground state.", "r²SCAN+rVV10 can choose the wrong magnetic order, or give one to a crystal that really has none."], "caution": "Some of these results are doubtful; see the notes after them.", "structure": {"cell": {"a": 8.131, "b": 3.673, "c": 16.388, "beta": 111.8}, "sites": [["Na", "2a", 0, 0, 0], ["C", "4e", 0.3118, 0.0057, 0.4835], ["C", "4e", 0.3796, 0.6337, 0.9194], ["C", "4e", 0.4429, 0.1415, 0.5646], ["O", "4e", 0.1492, 0.0063, 0.4699], ["Br", "4e", 0.2072, 0.706, 0.3131], ["Br", "4e", 0.3537, 0.183, 0.1479]], "relaxed_in": "r²SCAN+rVV10", "starting_structure": "a measured one from the Crystallography Open Database"}, "values": {"conductivity_W_per_m_K": null}, "ground_state": {"method": "r²SCAN+rVV10", "program": "dft", "energy_above_hull_meV_per_atom": 324, "magnetic_order": "antiferromagnetic"}, "notes_on_the_results": {"notes": ["The conductivity isn't settled, since at 600 K the calculated widths of its phonons are on average 8.6% of their frequencies, and we trust this perturbation theory only up to 8%. Without four-phonon scattering, whose calculated rates are unsure once they are so high, the mean width would be 4.8%. The fitted force constants give no imaginary phonon.", "Much of the heat would pass by tunnelling between modes, which this method overestimates in a crystal of weakly bound layers, chains or molecules. The solution itself came to 0.55 W/(m K), as a mean over directions. That and the figures below may be far off, and count as no values. In our tests, crystals that were too anharmonic mostly came out at 0.4 to 0.9 times their measured conductivities, but CuI at 4 times. The force constants were fitted to the forces in 36 randomly displaced supercells, without the long-range forces of Born charges, which couldn't be calculated.", "By direction, the solution came to 0.66 W/(m K) along a, 0.66 along b and 0.37 along c, and its principal values are 0.32, 0.66 and 0.66. The lowest lies along the normal to a and b. The lowest isn't settled, since much of it is tunnelling between modes, which this method overestimates across weakly bound layers or chains.", "The forces are those of the antiferromagnetic state that was calculated, at 0 K. Its spins then have less symmetry than the crystal, so the fit averages the force constants over their domains, and misses the harmonic forces by 0.9%. Heat that the spins carry is left out, and so is their scattering of phonons. That scattering would lower the lattice's part, above all where the spins are disordered. In our test at 300 K, MnF₂, MnO and MnTe, and NiO and Fe₂O₃ with a U, came out at 0.7 to 1.4 times their measured conductivities, but Cr₂O₃ at 3.4 times.", "The heat capacity is 1.99 MJ/(m³ K). In displacements as large as classical thermal motion's, the cubic forces are 17% of the harmonic ones. The strongest bonds set that figure, which says little of a loosely held atom. Over all the modes, most of which carry little heat, the phonons' widths are on average 8.6% of their frequencies, and would be 4.8% without four-phonon scattering. Four-phonon collisions make 24% of the scattering of those that carry the heat.", "Half of the heat is carried by phonons below 43 cm⁻¹, and nine tenths below 137, in a spectrum that reaches 1567 and whose widest gap runs from 1304 to 1451. Half is carried by free paths of over 2.2 nm, in modes that hold 2.7% of the heat capacity. Half is carried by phonons that are faster than 1.4 km/s, and half by those that live longer than 1.8 ps. These medians follow whichever modes still carry the heat, so more scattering can raise them.", "By frequency, in steps of 25 cm⁻¹ from zero, the shares of the heat are 29, 27, 22, 9, 2, 2, 2, 1, 1 and 0%, with 5% above 250. By branch, counted from the lowest at each wavevector, the first 6 carry 14, 15, 10, 4, 7 and 3%, and the other 72 together 47%.", "These are the 8 modes with the largest shares of the heat on this mesh of 195 wavevectors, each with its number of equivalent wavevectors, its frequency, speed and lifetime, and their joint share: branch 2 at q = (1/5, 1/13, 0), ×4, 24 cm⁻¹, 2.2 km/s, 6.5 ps, 3.0%; branch 3 at q = (0, 1/13, 0), ×2, 22 cm⁻¹, 3.1 km/s, 5.8 ps, 2.7%; branch 1 at q = (0, 1/13, 0), ×2, 11 cm⁻¹, 1.5 km/s, 16 ps, 1.9%; branch 1 at q = (0, 1/13, 1/3), ×4, 16 cm⁻¹, 1.6 km/s, 7.2 ps, 1.7%; branch 2 at q = (0, 1/13, 0), ×2, 11 cm⁻¹, 1.6 km/s, 13 ps, 1.7%; branch 2 at q = (0, 1/13, 1/3), ×4, 18 cm⁻¹, 1.8 km/s, 5.7 ps, 1.6%; branch 1 at q = (1/5, 0, 0), ×2, 14 cm⁻¹, 1.5 km/s, 10 ps, 1.5%; branch 2 at q = (1/5, 1/13, −1/3), ×4, 24 cm⁻¹, 1.6 km/s, 6.1 ps, 1.5%. The modes nearest Γ also stand for the longer waves that the mesh misses, so their shares, and those of the lowest frequencies, depend on the mesh. The four-phonon rates are sampled at random, so the lifetime and share of a mode that is scattered mostly that way can be far off.", "It would be 26% higher without four-phonon scattering, the same with one isotope of each element, and 1% lower by relaxation times, which treat every collision as resisting the flow. Tunnelling between modes gives 42% of it, or 0.23 W/(m K), which is left out of the shares of the heat above. Our own correction for the longest sound waves, which phono3py's mesh samples poorly, gives 7% of the conductivity. In grains of 100 nm, whose walls scatter every phonon, it is 0.53 W/(m K), or 96% as much. That includes 0.23 W/(m K) of tunnelling, which was calculated again with the walls' scattering added to the modes' widths. Of the heat in those grains, tunnelling aside, half is carried below 46 cm⁻¹ and nine tenths below 146, and the lowest three branches carry 36%. Tunnelling isn't calculated again for the mean values without four-phonon scattering and with one isotope of each element, but is held at 0.23 W/(m K).", "By the fitted force constants, the lowest optical mode at Γ is 30 cm⁻¹, moving the atoms mostly along b, with 67% of its kinetic energy on Br (36% on Br1 and 32% on Br2) and 17% on C; and the lowest mode of the waves that double the cell, at q = (1/2, 0, 0), is 15 cm⁻¹, with 81% of its kinetic energy on Br (42% on Br1 and 39% on Br2). Under 40 cm⁻¹ the fit can be off by tens of cm⁻¹, and can hide a weak instability. A mode can be low because its atoms are heavy, so these shares needn't show which atom is held most loosely.", "At 600 K its phonons are strongly damped. Heat then also shifts their frequencies, which is left out, and can change the value by a third or more.", "A separate calculation of its harmonic spectrum, by frozen waves, found no imaginary mode at its own wavevectors.", "The remaining notes are on the crystal's structure and ground state.", "Where a spin is spread over several atoms, as here, the gap in r²SCAN+rVV10 was typically about half of HSE06's in our tests."]}, "run_times": {"this_property": ["Drawing of randomly displaced supercells: 5 s on 4 vCPUs (AMD EPYC).", "r²SCAN+rVV10 single point, 40 runs (spin-polarised): from 25 s (156 atoms, 2 k-points) to 4.3 min (260 atoms, 2×2×2 k-mesh) on 16 vCPUs (AMD EPYC), summing to 50 min.", "PBEsol single point, 3 runs: from 9 s (26 atoms, 80 k-points) to 18 s (52 atoms, 15 k-points, spin-polarised) on 16 vCPUs (AMD EPYC), summing to 39 s.", "PBEsol relaxation, 3 runs (52 atoms): from 19 s (50 k-points, 2 steps) to 41 s (50 k-points, 6 steps) on 16 vCPUs (AMD EPYC), summing to 1.7 min.", "PBEsol single point with band energies (26 atoms, 108 k-points, bands at 148 k-points): 17 s on 16 vCPUs (AMD EPYC).", "phono3py and FourPhonon, phonon Boltzmann transport with three-phonon scattering and randomly sampled four-phonon processes, after a fit of force constants to given forces (26 atoms, 195 three-phonon q-points): 6.1 min on 16 vCPUs (AMD EPYC).", "Together these used 16 vCPU-hours."]}}